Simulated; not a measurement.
{"molecule": "Ru(CO)5", "what": "The cross section and rate for the ionisation of pentacarbonylruthenium by electrons, with its polarisability, in the gas", "formula": "C5O5Ru", "ligands": {"CO": "carbonyl"}, "about": "Each species is calculated as one molecule in vacuum, in its lowest form found. Molecules are chosen to fill series, and some have never been made.", "series": ["The ions of M(CO)5, in the gas", "The ions of Ru(CO)4L (L neutral), in the gas", "The ions of Ru(CO)ₙ, in the gas", "The ions of Ru(CO)₅₋ₙ(PF3)ₙ, in the gas"], "method": {"structure": "The lowest form found of the neutral, a singlet, from starts that the learned potential OrbMol-v2 proposed. It was relaxed in ωB97X-D3(BJ), in PySCF.", "cross_section": "The binary-encounter-Bethe (BEB) model of Kim and Rudd (Phys. Rev. A 50, 3954), a formula with no fitted constant, on the binding and kinetic energies of Hartree–Fock orbitals from PySCF 2.15.1. Those are in def2-TZVP. The level with the largest share (100%) of the orbital that ωB97X-D3(BJ)'s ion lacks is moved to ωB97M-V's vertical ionisation energy, as is any that lies above that, and the others keep Hartree–Fock's energies, which are often too deep. The rates depend strongly on those levels, so they're rougher than the peak. It's the total over all the ions that a collision gives, but leaves out excitation followed by autoionisation. Orbitals of like energies are listed together. Atoms beyond Ne have that basis uncontracted, and SBKJC core potentials, after Huo and Kim (Chem. Phys. Lett. 319, 576). Ionisation from those cores is left out.", "on_G₀W₀'s_levels": "The same sum, on ωB97X-D3(BJ)'s orbitals in that basis, with their binding energies from PySCF's G₀W₀ (density-fitted, by analytic continuation), and with no level moved. Each estimates a band of the photoelectron spectrum, without spin–orbit coupling, though beyond about 20 eV a real band often breaks up into satellites. Levels that DFT puts deeper than 40 eV only keep DFT's energies, and are marked so. A level's make-up is Löwdin's, in the free atoms' orbitals.", "dipole_and_polarisability": "ωB97M-V without its VV10 term, in PySCF, with all electrons in x2c-TZVPPall and diffuse functions. The polarisability is the electronic part alone, from the dipole in small static fields."}, "checks_against_measurements": ["On 1 measured peak cross section of a transition metal's compound, BEB on Hartree–Fock's levels is off by 0.30 Å² (2.0%), but that is too few to judge. BEB on G₀W₀'s levels is off by 9.7%.", "The rates, and the cross sections away from the peak, aren't checked.", "On 23 measured first photoelectron bands of transition metals' compounds (mostly closed shells), G₀W₀ is off by a mean of 0.25 eV (2.6%) and at most 0.7 eV, which passes the limit of 5% that was set beforehand. Their deeper levels aren't checked.", "On 16 measured polarisabilities (of hydrides, halides, three metallocenes and OsO4), ωB97M-V is off by a mean of 0.31 Å³ (3.6%), which passes the limit of 6% that was set beforehand, as do its trends. It had no case like this one, so this counts as unchecked."], "vertical_ionisation_energy_eV": {"ωB97M-V": 8.44, "PBE0-D3(BJ)": 8.6, "r²SCAN-D4": 8.68, "B2GP-PLYP-D3(BJ)": 8.81}, "Hartree–Fock_orbitals_[binding_eV,kinetic_eV,electrons]": [[9.3, 51.8, 4, "moved to the ionisation energy"], [12.1, 61.9, 4], [16.6, 54.4, 2], [17.4, 54.1, 10], [18.0, 50.9, 8], [18.4, 51.0, 8], [19.7, 52.5, 2], [22.0, 69.2, 6], [22.5, 71.1, 2], [23.1, 61.1, 2], [41.5, 77.8, 10], [61.2, 59.5, 6], [88.6, 37.2, 2], [310.2, 436.2, 10], [562.4, 794.4, 10]], "BEB_cross_section_Å²": {"10 eV": 0.454, "12 eV": 1.03, "15 eV": 2.08, "20 eV": 4.22, "30 eV": 9.57, "50 eV": 14.9, "70 eV": 16.7, "100 eV": 17.2, "200 eV": 14.9, "500 eV": 9.35, "1000 eV": 5.83}, "its_peak": {"eV": 94, "Å²": 17.3}, "BEB_rate_coefficient_for_Maxwellian_electrons_m³_per_s": {"kT = 2 eV": {"value": 5.3e-16, "with_the_methods'_highest_and_lowest_ionisation_energies": [4.2e-16, 5.3e-16]}, "kT = 3 eV": {"value": 3.3e-15, "with_the_methods'_highest_and_lowest_ionisation_energies": [2.8e-15, 3.3e-15]}, "kT = 5 eV": {"value": 1.9e-14, "with_the_methods'_highest_and_lowest_ionisation_energies": [1.7e-14, 1.9e-14]}, "kT = 10 eV": {"value": 9.8e-14, "with_the_methods'_highest_and_lowest_ionisation_energies": [9.4e-14, 9.8e-14]}}, "on_G₀W₀'s_levels": {"G₀W₀_levels_[binding_eV,kinetic_eV,electrons,make-up]": [[8.5, 54.0, 4, "46% Ru 4d, 20% C 2p"], [10.4, 62.4, 4, "74% Ru 4d, 22% O 2p"], [14.6, 55.3, 2, "35% C 2s, 34% O 2p"], [15.3, 56.1, 4, "42% O 2p, 23% C 2p"], [15.9, 54.3, 12, "58% O 2p, 27% C 2p"], [16.2, 51.3, 2, "54% O 2p, 36% C 2p"], [16.7, 51.8, 8, "60% O 2p, 33% C 2p"], [17.1, 58.6, 2, "42% O 2p"], [19.0, 68.3, 6, "48% O 2p, 22% C 2s"], [19.5, 71.0, 2, "55% O 2p, 21% O 2s"], [19.8, 57.4, 2, "30% C 2s, 27% O 2p"], [35.1, 79.0, 10, "57% O 2s"], [54.3, 60.0, 6, "97% Ru 4p", "DFT's"], [77.7, 37.4, 2, "93% Ru 4s", "DFT's"], [283.6, 435.4, 10, "99% C 1s", "DFT's"], [525.6, 793.7, 10, "100% O 1s", "DFT's"]], "BEB_cross_section_Å²": {"10 eV": 0.431, "12 eV": 1.23, "15 eV": 2.41, "20 eV": 5.83, "30 eV": 12.1, "50 eV": 18.0, "70 eV": 19.9, "100 eV": 20.2, "200 eV": 17.2, "500 eV": 10.7, "1000 eV": 6.63}, "its_peak": {"eV": 90, "Å²": 20.3}, "BEB_rate_coefficient_for_Maxwellian_electrons_m³_per_s": {"kT = 2 eV": 6e-16, "kT = 3 eV": 4e-15, "kT = 5 eV": 2.3e-14, "kT = 10 eV": 1.2e-13}, "agreement": "Its first level, at 8.45 eV, is within 1% of ωB97M-V's vertical ionisation energy without its spin–orbit shift. Its peak is 18% above that on Hartree–Fock's levels, and its rate at kT = 3 eV is 22% above theirs."}, "in_ωB97M-V": {"dipole_moment_D": 0.0, "mean_polarisability_Å³": 16.6}, "atoms_in_ωB97X-D3(BJ)_Å": "Ru 0.000 0.000 0.000; C 0.646 0.200 -1.825; O 1.023 0.318 -2.887; C -1.838 0.078 -0.640; O -2.912 0.122 -1.013; C -0.647 -0.199 1.825; O -1.024 -0.315 2.887; C 0.911 -1.716 0.135; O 1.444 -2.718 0.215; C 0.929 1.635 0.506; O 1.474 2.590 0.801", "run_times": ["ωB97X-D3(BJ) relaxations of a neutral species, with its vibrations, and its single points in four functionals and with spin–orbit coupling, and its ions at that structure, its Hartree–Fock orbitals and its dipole in small fields, in PySCF (11 atoms): 1,619 s on 8 vCPUs (AMD EPYC).", "ωB97X-D3(BJ) single points of a neutral and its cation, with the neutral's Hartree–Fock orbitals and G0W0 levels, in PySCF (11 atoms): 185 s on 8 vCPUs (Intel Xeon)."]}